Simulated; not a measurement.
{"formula": "RbGaH3", "space_group": "Imm2", "property": "orbital make-up of the electronic states", "method": {"name": "r²SCAN, with Löwdin's projections of the states", "program": "our DFT code", "known_error": "In our tests on 61 crystals, our DFT code and VASP agreed within 0.05 eV on a centre and 1 point on a share nine times in ten, but another choice of orbitals often changes a share by 10 to 60% of itself, and typically moves a centre by 0.1 eV, or by 0.3 for an early metal's d and 0.7 for a metal's p."}, "notes": ["Our DFT code projects the states on free atoms' orbitals, made orthogonal by Löwdin's method, and our own script averages over energy, so counts and shares are approximate.", "A shell's centre is the mean energy of the middle 80% of its filled states, over all its element's atoms, and its marks are the means around their 10% and 90% points. Its count includes its share of the bonds, so a formally empty shell has one too.", "Energies are from the valence-band top, and states are counted down to −12 eV, or −17 for Rb 4p, Ga 4s and Ga 4p. A shell may have gaps between its marks, so its centre is a mean and needn't be a level. Weight in a distant band can pull a mark far out, and the centre too.", "The shares of the highest filled and the lowest empty state are means over any states that are degenerate with them. Those within 0.3 eV can differ, since a flatter band nearby can outweigh that state.", "These states are calculated without spin–orbit coupling, which would split Rb 4p.", "The remaining notes are on the crystal's structure and ground state.", "The gap in r²SCAN is typically 20 to 30% too narrow, by our tests."], "caution": "Some of these results are doubtful; see the notes after them.", "values": {"filled_shells": {"Rb 4p": {"electrons_per_atom": 6.0, "centre_eV": -10.64, "lower_mark_eV": -10.8, "upper_mark_eV": -10.5}, "Ga 4s": {"electrons_per_atom": 1.0, "centre_eV": -6.21, "lower_mark_eV": -6.8, "upper_mark_eV": -3.6}, "Ga 4p": {"electrons_per_atom": 2.2, "centre_eV": -1.52, "lower_mark_eV": -3.8, "upper_mark_eV": -0.1}, "H 1s": {"electrons_per_atom": 1.2, "centre_eV": -2.65, "lower_mark_eV": -6.3, "upper_mark_eV": -1.1}}, "shares_within_0.3_eV_of_the_valence_band_top_percent": {"Ga 4p": 69, "H 1s": 22, "Ga 4s": 7, "the rest": 3}, "shares_within_0.3_eV_of_the_conduction_band_bottom_percent": {"Ga 4p": 28, "H 1s": 14, "Ga 4s": 8, "the rest": 51}, "shares_of_the_highest_filled_state_percent": {"Ga 4p": 68, "H 1s": 24, "Ga 4s": 6, "the rest": 2}, "shares_of_the_lowest_empty_state_percent": {"Ga 4p": 27, "H 1s": 14, "Ga 4s": 4, "the rest": 55}}, "structure": {"cell": {"a": 7.318, "b": 10.829, "c": 4.985}, "sites": [["Rb", "4d", 0, 0.1847, 0], ["Ga", "4c", 0.3316, 0, 0.4113], ["H", "4c", 0.2566, 0, 0.1079], ["H", "8e", 0.2309, 0.1192, 0.5391]], "relaxed_in": "r²SCAN", "starting_structure": "a calculated one from the Alexandria database"}, "ground_state": {"method": "r²SCAN", "program": "our DFT code", "energy_above_hull_meV_per_atom": 33, "magnetic_order": "none"}, "notes_on_the_results": {"notes": ["The highest energy at which Rb 4p holds most of the states is −10.51 eV, and the next band begins 3.45 eV above that.", "The rest of the states lies in shells that aren't named, such as most elements' outer s, or in no orbital, as between the atoms. At the conduction-band bottom it is so large that the named shells are a poor description. Most metals' empty p shells aren't projected on, so their neighbours' counts and shares take in part of that weight."]}, "run_times": {"this_property": ["Our DFT code, r²SCAN single point with density of states (10 atoms, 6×6×6 k-mesh, 14×14×14 k-mesh for the density of states): 30 s on 16 vCPUs (Intel Xeon)."]}}